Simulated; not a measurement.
{"formula": "ScPd2Ag", "space_group": "P4/mmm", "property": "pair of antisites", "of": {"defect": "Ag and Pd on each other's sites", "charge": 0}, "method": {"name": "r²SCAN supercell, relaxed in a fixed cell", "program": "dft", "known_error": "It wasn't checked against measurement; in our tests larger cells changed it by up to 0.52 eV, and may change it by more where the two atoms aren't neighbours or leave their sites."}, "notes": ["Two nearby atoms of unlike elements, from among Ag, Pd and Sc, were exchanged in a supercell of 48 atoms that repeats every 9.6 Å, and all atoms were relaxed in the fixed cell."], "values": {"energy_to_exchange_two_nearby_atoms_eV": 0.18}, "structure": {"cell": {"a": 4.134, "c": 3.801}, "sites": [["Sc", "1a", 0, 0, 0], ["Pd", "2e", 0, 0.5, 0.5], ["Ag", "1c", 0.5, 0.5, 0]], "relaxed_in": "r²SCAN", "starting_structure": "a calculated one from the Alexandria database"}, "ground_state": {"method": "r²SCAN", "program": "dft", "energy_above_hull_meV_per_atom": 11, "magnetic_order": "none"}, "notes_on_the_results": {"notes": ["The cheapest pair is Ag–Pd (2.81 Å), whose exchange takes 0.18 eV.", "The mean distance to the atoms that were nearest to each site goes from 2.85 to 2.83 Å with Pd on Ag's site (4 Sc, 7 Pd and 1 Ag) and from 2.85 to 2.86 Å with Ag on Pd's site (4 Sc, 5 Pd and 3 Ag).", "A learned potential (PET-OMat) gave DFT its first guesses, and found no other low minimum by pushing the atoms around this pair, leaving aside any in which it goes back. Also relaxed: Ag–Sc (2.92 Å), 0.82 eV higher. That comparison is only on the relaxation's coarser k-points. A further pair was relaxed only with that potential, which puts Pd–Sc (2.81 Å) higher, though it can misrank them."]}, "run_times": {"this_property": ["The learned potential PET-OMat, relaxations of a supercell with an antisite pair (48 atoms, 3 defect positions): 20 s on 16 vCPUs (Intel Xeon).", "r²SCAN relaxation in a fixed cell, 3 runs (48 atoms, 3×3×3 k-mesh): from 61 s (4 steps) to 2.1 min (3 steps) on 16 vCPUs, summing to 4.7 min.", "r²SCAN single point, 6 runs: from 30 s (4 atoms, 2,520 k-points) to 8.0 min (48 atoms, 210 k-points) on 16 vCPUs, summing to 18 min.", "r²SCAN single point (4 atoms, 324 k-points): 11 s on 4 vCPUs (Intel Xeon).", "Together these used 6.1 vCPU-hours.", "Its runs, timed or not, include those on the perfect crystal."]}}